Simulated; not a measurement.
{"formula": "MnNiCuAl", "space_group": "F-43m", "property": "magnetocrystalline anisotropy and orbital moments", "method": {"name": "r²SCAN with spin–orbit coupling, by second variation with a local stand-in for r²SCAN's exchange–correlation kernel in the spins' response", "program": "dft", "known_error": "We haven't tested its orbital moments against measurements."}, "notes": ["Orbital moments are means over a site's atoms, within atomic spheres, in second variation, and positive where parallel to the atom's spin.", "The finest k-mesh has 729 points, with 41 empty bands and a smearing of 0.1 eV.", "The remaining notes are on the crystal's structure and ground state.", "r²SCAN can give a metal moments that are too large, or that the real one lacks, and can choose the wrong order."], "structure": {"cell": {"a": 5.831}, "sites": [["Mn", "4a", 0, 0, 0], ["Ni", "4c", 0.25, 0.25, 0.25], ["Cu", "4d", 0.75, 0.75, 0.75], ["Al", "4b", 0.5, 0.5, 0.5]], "relaxed_in": "r²SCAN", "starting_structure": "a calculated one from the Open Quantum Materials Database"}, "values": {"anisotropy_constant_MJ_per_m3": null, "spin_magnetisation_T": 0.98, "orbital_moments_μB": {"spins along a": {"Mn": 0.008, "Ni": 0.024, "Cu": 0.005}}}, "ground_state": {"method": "r²SCAN", "program": "dft", "energy_above_hull_meV_per_atom": 32, "magnetic_order": "ferromagnetic"}, "notes_on_the_results": {"notes": ["Spin–orbit coupling is added to the collinear state by second variation. In r²SCAN the spin moments within atomic spheres are Mn 3.68, Ni 0.43, Cu 0.06, Al −0.05 μB.", "The crystal and its order are cubic, so to second order in the coupling no direction is favoured. The fourth-order constant that is left isn't calculated. In a metal it is usually some hundredths of a MJ/m³, but can be much more where an atom has a large orbital moment."]}, "run_times": {"this_property": ["r²SCAN single point with force-theorem magnetic anisotropy (4 atoms, 9×9×9 k-mesh, spin-polarised): 26 s on 4 vCPUs (AMD EPYC)."]}}